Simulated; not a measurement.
{"formula": "LaPdAg", "space_group": "P-62m", "property": "optical response and colour of a metal", "method": {"name": "r²SCAN", "program": "dft", "known_error": "In our tests on 21 metals, its reflectance near 633 nm missed the measured one by 4 percentage points in the median, but by 19 to 28 in copper, TiN and AuAl₂, and in an earlier test by 38 in VN."}, "notes": ["The spectrum is that of independent particles, without local fields or spin–orbit coupling. The free electrons' damping isn't calculated, but taken as 0.1 eV. The transitions between bands are smeared by 0.1 eV, and their lifetimes, which would smooth peaks and dips, are left out.", "A reflectance is a flat surface's at normal incidence, and the colour is that of its mirror reflection in daylight. They and ε are means over polarisations. The film is free-standing and has that mean ε, and the sunlight is AM1.5G. The sphere is far smaller than the wavelength, and a value for a range is a mean over photon energy. The dip is the lowest clear local minimum from 390 to 750 nm, and its place is only rough.", "r²SCAN puts the filled d bands of Ag too high, so any transitions from them begin too low, in a true metal by some tenths of an eV. r²SCAN misplaces the f levels of La, so the transitions from or to them are unreliable.", "The lowest plasmon is taken as the first energy at which ε₁ rises through zero with an ε₂ under 2, or under 5 if that zero is sharp. The strongest peak of energy loss can lie far higher. Over 8 eV ε₁ often grazes zero, so the plasmon can be many eV wide, and another zero could have counted. Its energy hasn't been tested against measurement."], "caution": "The crystal's structure or ground state is in some doubt; see the notes after the results.", "values": {"unscreened_plasma_energy_of_free_electrons_eV": 3.68, "polarisation_of_plasmon_and_onset": "none, as they are those of the mean ε", "lowest_plasmon_eV": 10.51, "interband_onset_eV": null, "reflectance_percent": {"450 nm": 38, "550 nm": 44, "633 nm": 53, "650 nm": 54}, "permittivity_at_633_nm": {"ε1": -3.5, "ε2": 12}, "dip_in_reflectance": {"wavelength_nm": 480, "reflectance_percent": 37}, "interband_ε2": {"0.5 eV": 47, "0.75 eV": 46, "1 eV": 36, "1.25 eV": 28, "1.5 eV": 25, "2 eV": 11, "3 eV": 12, "5 eV": 7.1}, "plasmonic_quality_−ε1/ε2_at_633_nm": 0.3, "colour_CIELAB": {"L*": 73, "a*": 5, "b*": 7, "C*": 9}, "sunlight_absorbed_by_an_opaque_piece_percent": 43, "daylight_through_a_10_nm_film_percent": 39, "width_of_hyperbolic_range_eV": 0.0, "absorption_of_a_small_sphere_in_water_um2_per_um3": {"400 to 700 nm": 21, "700 to 1350 nm": 5.5}, "mean_interband_ε2_from_800_to_2500_nm": 36}, "structure": {"cell": {"a": 7.618, "c": 4.088}, "sites": [["La", "3f", 0.4001, 0, 0], ["Pd", "1a", 0, 0, 0], ["Pd", "2d", "1/3", "2/3", 0.5], ["Ag", "3g", 0.7519, 0, 0.5]], "relaxed_in": "r²SCAN", "starting_structure": "a calculated one from the Alexandria database"}, "ground_state": {"method": "r²SCAN", "program": "dft", "energy_above_hull_meV_per_atom": 13, "magnetic_order": "none"}, "notes_on_the_results": {"notes": ["The mean ε₁ first rises through zero at 2.44 eV, but with an ε₂ of 9.1 that is too damped to count as a plasmon. The lowest zero that is sharp, or has little loss, is the plasmon at 10.51 eV.", "Up to 8 eV, the mean ε₂ of the transitions between bands has a local peak of 12 at 3.0 eV. It is already over 1 at 0.3 eV, the lowest energy that is looked at, so no onset is given. A clear window, in which it stays under 1 just above the plasmon, is looked for only where the plasmon lies under 5 eV.", "At 633 nm, depending on the polarisation, it reflects 52% across c and 54% along c, a contrast of 2 points.", "Between 0.5 and 5 eV, a small sphere of it in water absorbs with its most prominent peak at 2.45 eV, where its cross-section for each volume is 25 μm² per μm³ and ε is −1.6 + 9.3i for the polarisation that absorbs most. By 5 eV that cross-section has risen further, to 70. The sphere's plasmon needs ε₁ near −3.5 and a small ε₂.", "From 1.01 eV to 1.34 eV, ε₁ is negative for one polarisation and positive for another, and that is the widest of several such stretches. But to count as hyperbolic it has to be larger in size than ε₂ in both, and no such range is 0.05 eV wide. Within that stretch it comes nearest at 1.20 eV, where ε is −12 + 31i across c and 3.7 + 28i along c.", "The remaining notes are on the crystal's structure and ground state.", "The crystal lies 13 meV per atom above another structure of this formula, one built by analogy with a form of PrPdGa, in space group Pnma."]}, "run_times": {"this_property": ["r²SCAN single point with independent-particle optics (9 atoms, 396 k-points, 184 bands, k·p interpolation between the k-points): 2.4 min on 4 vCPUs (AMD EPYC)."]}}